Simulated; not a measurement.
{"formula": "Ca2C2At", "space_group": "C2/c", "property": "electric field gradients and quadrupole couplings", "method": {"name": "r²SCAN", "program": "dft", "known_error": "In our tests on 74 crystals, 83 quadrupole couplings of various elements lay typically 10% from the measured ones, and within 25% four times in five, though small ones can be far off."}, "notes": ["The gradients are for atoms at rest. Vzz is the tensor's principal value of largest size. A coupling is the size of eQVzz/h, for the isotope's tabulated quadrupole moment Q (Stone, IAEA, INDC(NDS)-0833, 2021).", "Spin–orbit coupling is left out, which can move the gradients at and beside At. In our tests it moved some heavy elements' by next to nothing, and Bi's in Bi₂Se₃ by over half.", "We haven't compared a gradient at At with measurement, so the known error doesn't cover it.", "The remaining notes are on the crystal's structure and ground state.", "Nearly all the compounds of At from which the hull is built are copies of like elements' compounds, so a missing competing phase is likelier than usual.", "Spin–orbit coupling, left out unless a result names it, is strong in At. In our r²SCAN tests it raised four astatides' formation energies by 0.2 eV per At atom, lowered KAtF₄'s by as much, and narrowed the astatides' gaps by up to 0.9 eV."], "caution": "Some of these results are doubtful; see the notes after them.", "values": {"sites": {"Ca": {"Vzz_1e21_V_per_m2": -2.88, "asymmetry": 0.29, "Vzz_axis": "towards a neighbouring C", "isotope": "43Ca", "quadrupole_coupling_size_MHz": 2.84, "highest_NQR_line_MHz": 0.603}, "C": {"Vzz_1e21_V_per_m2": -5.92, "asymmetry": 0.18}, "At": {"Vzz_1e21_V_per_m2": 25.3, "asymmetry": 0.2}}}, "structure": {"cell": {"a": 15.301, "b": 4.309, "c": 7.256, "beta": 101.88}, "sites": [["Ca", "8f", 0.162, 0.179, 0.142], ["C", "8f", 0.2305, 0.3612, 0.5349], ["At", "4e", 0, 0.7276, 0.25]], "relaxed_in": "r²SCAN", "starting_structure": "a guess, made by putting other elements into another crystal's structure, with its cell estimated from like compounds, by learned potentials and a fit to DFT's volumes"}, "ground_state": {"method": "r²SCAN", "program": "dft", "energy_above_hull_meV_per_atom": 63, "magnetic_order": "none"}, "notes_on_the_results": {"notes": ["At C and At, a coarser mesh of k-points may change the gradient by up to a quarter, or by 0.04 × 10²¹ V/m² where it is small."]}, "run_times": {"this_property": ["r²SCAN single point with electric field gradients, 2 runs (10 atoms): 42 s (960 k-points) and 59 s (1,920 k-points) on 16 vCPUs (Intel Xeon)."]}}